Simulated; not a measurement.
{"series": "H₂ splitting across the bonds of amorphous LaAlO₃", "what_changes": "the bond", "about": "These values are gathered from the members' own records, and the series may have further members that aren't given here. A pair of members is compared in the methods that have both. The methods disagree on it if two put it in opposite orders, each by more than any stated margin, and it's otherwise too close to tell if one is within that margin. Signs are counted likewise. A percentage is null where the mean size is within the margin. Agreement between methods doesn't show that they're right.", "quantities": [{"quantity": "the lowest top over the free gas, in eV", "methods_and_checks": ["Plane-wave PAW DFT in VASP 6.6.1, at Γ, in periodic amorphous cells with no surface, which a learned potential quenched or annealed and DFT relaxed. The learned potential PET-MAD searched the bonds, and r²SCAN+rVV10 repeated a few. The other methods are single points at its structures. A molecule H–Y splits across a bond M–X, to give M–Y and X–H. It reacts, with no second one to help it, and energies have no zero-point term. A top is a path's highest saddle, and its barrier counts from the lowest minimum found before it, inside the film. A lowest value is among the few bonds that DFT repeated, and a typical one is a mean over about three near the potential's median. Energies over the free gas include the strain of making room in a cell of fixed volume, which a surface would spare, and which can outweigh the bonds' own energies in a dense film or for a large molecule. At a metal, Y usually ends among several cations, of which M is only one and needn't be the nearest, so a film's different bonds can give much the same products. In a silicate X may have no second Si, so that the reaction there cuts no bridge between two Si. These reactions missed our thin check against measurements: the lowest energies of reaction were about 1.1 eV (530%) too low, the measured ones lay between our lowest and typical ones, and one of three orders was wrong. In small molecules all four functionals put such tops about 0.2 eV (15%) under CCSD(T)'s, so their agreement doesn't bound the error. A typical value is also unsure by about 0.2 eV (11 to 27%), from the choice of bonds. In films with a metal, a harder search moved values by up to 0.4 eV (about half their size), and a large molecule's typical ones by far more."], "members": [{"member": "Al–O", "note": "Of the 6 bonds studied, the molecule splits at another bond first at 1. M and X stay bonded.", "r²SCAN+rVV10": 0.89, "r²SCAN": 1.0, "rev-vdW-DF2": 0.99, "PBE0-D3(BJ)": 0.82}, {"member": "La–O", "note": "M and X stay bonded.", "r²SCAN+rVV10": 0.28, "r²SCAN": 0.4, "rev-vdW-DF2": 0.36, "PBE0-D3(BJ)": 0.22}], "agreement": {"margin": 0.1, "all methods": {"on_each_member's_sign": {"agree": 2, "disagree": 0}, "on_each_pair's_order": {"agree": 1, "disagree": 0}}, "r²SCAN against r²SCAN+rVV10": {"on_each_member's_sign": {"agree": 2, "disagree": 0}, "on_each_pair's_order": {"agree": 1, "disagree": 0}, "mean_difference": 0.115, "mean_absolute_difference_as_percent_of_the_mean_size": 19.7, "mean_absolute_difference_in_changes_between_members_as_percent_of_their_mean_size": 1.6}, "rev-vdW-DF2 against r²SCAN+rVV10": {"on_each_member's_sign": {"agree": 2, "disagree": 0}, "on_each_pair's_order": {"agree": 1, "disagree": 0}, "mean_difference": 0.09, "mean_absolute_difference_as_percent_of_the_mean_size": 15.4, "mean_absolute_difference_in_changes_between_members_as_percent_of_their_mean_size": 3.3}, "PBE0-D3(BJ) against r²SCAN+rVV10": {"on_each_member's_sign": {"agree": 2, "disagree": 0}, "on_each_pair's_order": {"agree": 1, "disagree": 0}, "mean_difference": -0.065, "mean_absolute_difference_as_percent_of_the_mean_size": 11.1, "mean_absolute_difference_in_changes_between_members_as_percent_of_their_mean_size": 1.6}}}, {"quantity": "the barrier at the bond with the lowest top, in eV", "methods_and_checks": ["Plane-wave PAW DFT in VASP 6.6.1, at Γ, in periodic amorphous cells with no surface, which a learned potential quenched or annealed and DFT relaxed. The learned potential PET-MAD searched the bonds, and r²SCAN+rVV10 repeated a few. The other methods are single points at its structures. A molecule H–Y splits across a bond M–X, to give M–Y and X–H. It reacts, with no second one to help it, and energies have no zero-point term. A top is a path's highest saddle, and its barrier counts from the lowest minimum found before it, inside the film. A lowest value is among the few bonds that DFT repeated, and a typical one is a mean over about three near the potential's median. Energies over the free gas include the strain of making room in a cell of fixed volume, which a surface would spare, and which can outweigh the bonds' own energies in a dense film or for a large molecule. At a metal, Y usually ends among several cations, of which M is only one and needn't be the nearest, so a film's different bonds can give much the same products. In a silicate X may have no second Si, so that the reaction there cuts no bridge between two Si. These reactions missed our thin check against measurements: the lowest energies of reaction were about 1.1 eV (530%) too low, the measured ones lay between our lowest and typical ones, and one of three orders was wrong. In small molecules all four functionals put such tops about 0.2 eV (15%) under CCSD(T)'s, so their agreement doesn't bound the error. A typical value is also unsure by about 0.2 eV (11 to 27%), from the choice of bonds. In films with a metal, a harder search moved values by up to 0.4 eV (about half their size), and a large molecule's typical ones by far more."], "members": [{"member": "Al–O", "note": "Of the 6 bonds studied, the molecule splits at another bond first at 1. M and X stay bonded.", "r²SCAN+rVV10": 0.91, "r²SCAN": 0.9, "rev-vdW-DF2": 0.95, "PBE0-D3(BJ)": 0.89}, {"member": "La–O", "note": "M and X stay bonded.", "r²SCAN+rVV10": 0.3, "r²SCAN": 0.3, "rev-vdW-DF2": 0.33, "PBE0-D3(BJ)": 0.29}], "agreement": {"margin": 0.1, "all methods": {"on_each_member's_sign": {"agree": 2, "disagree": 0}, "on_each_pair's_order": {"agree": 1, "disagree": 0}}, "r²SCAN against r²SCAN+rVV10": {"on_each_member's_sign": {"agree": 2, "disagree": 0}, "on_each_pair's_order": {"agree": 1, "disagree": 0}, "mean_difference": -0.005, "mean_absolute_difference_as_percent_of_the_mean_size": 0.8, "mean_absolute_difference_in_changes_between_members_as_percent_of_their_mean_size": 1.6}, "rev-vdW-DF2 against r²SCAN+rVV10": {"on_each_member's_sign": {"agree": 2, "disagree": 0}, "on_each_pair's_order": {"agree": 1, "disagree": 0}, "mean_difference": 0.035, "mean_absolute_difference_as_percent_of_the_mean_size": 5.8, "mean_absolute_difference_in_changes_between_members_as_percent_of_their_mean_size": 1.6}, "PBE0-D3(BJ) against r²SCAN+rVV10": {"on_each_member's_sign": {"agree": 2, "disagree": 0}, "on_each_pair's_order": {"agree": 1, "disagree": 0}, "mean_difference": -0.015, "mean_absolute_difference_as_percent_of_the_mean_size": 2.5, "mean_absolute_difference_in_changes_between_members_as_percent_of_their_mean_size": 1.6}}}, {"quantity": "the lowest energy of reaction, in eV", "methods_and_checks": ["Plane-wave PAW DFT in VASP 6.6.1, at Γ, in periodic amorphous cells with no surface, which a learned potential quenched or annealed and DFT relaxed. The learned potential PET-MAD searched the bonds, and r²SCAN+rVV10 repeated a few. The other methods are single points at its structures. A molecule H–Y splits across a bond M–X, to give M–Y and X–H. It reacts, with no second one to help it, and energies have no zero-point term. A top is a path's highest saddle, and its barrier counts from the lowest minimum found before it, inside the film. A lowest value is among the few bonds that DFT repeated, and a typical one is a mean over about three near the potential's median. Energies over the free gas include the strain of making room in a cell of fixed volume, which a surface would spare, and which can outweigh the bonds' own energies in a dense film or for a large molecule. At a metal, Y usually ends among several cations, of which M is only one and needn't be the nearest, so a film's different bonds can give much the same products. In a silicate X may have no second Si, so that the reaction there cuts no bridge between two Si. These reactions missed our thin check against measurements: the lowest energies of reaction were about 1.1 eV (530%) too low, the measured ones lay between our lowest and typical ones, and one of three orders was wrong. In small molecules all four functionals put such tops about 0.2 eV (15%) under CCSD(T)'s, so their agreement doesn't bound the error. A typical value is also unsure by about 0.2 eV (11 to 27%), from the choice of bonds. In films with a metal, a harder search moved values by up to 0.4 eV (about half their size), and a large molecule's typical ones by far more."], "members": [{"member": "Al–O", "note": "M and X stay bonded.", "r²SCAN+rVV10": -0.04, "r²SCAN": 0.08, "rev-vdW-DF2": 0.03, "PBE0-D3(BJ)": -0.22}, {"member": "La–O", "note": "M and X stay bonded.", "r²SCAN+rVV10": -0.21, "r²SCAN": -0.09, "rev-vdW-DF2": -0.03, "PBE0-D3(BJ)": -0.43}], "agreement": {"margin": 0.1, "all methods": {"on_each_member's_sign": {"agree": 0, "disagree": 0, "too_close_to_tell": 2}, "on_each_pair's_order": {"agree": 0, "disagree": 0, "too_close_to_tell": 1}}, "r²SCAN against r²SCAN+rVV10": {"on_each_member's_sign": {"agree": 0, "disagree": 0, "too_close_to_tell": 2}, "on_each_pair's_order": {"agree": 1, "disagree": 0}, "mean_difference": 0.12, "mean_absolute_difference_as_percent_of_the_mean_size": 96.0, "mean_absolute_difference_in_changes_between_members_as_percent_of_their_mean_size": 0.0}, "rev-vdW-DF2 against r²SCAN+rVV10": {"on_each_member's_sign": {"agree": 0, "disagree": 0, "too_close_to_tell": 2}, "on_each_pair's_order": {"agree": 0, "disagree": 0, "too_close_to_tell": 1}, "mean_difference": 0.125, "mean_absolute_difference_as_percent_of_the_mean_size": 100.0, "mean_absolute_difference_in_changes_between_members_as_percent_of_their_mean_size": 64.7}, "PBE0-D3(BJ) against r²SCAN+rVV10": {"on_each_member's_sign": {"agree": 1, "disagree": 0, "too_close_to_tell": 1}, "on_each_pair's_order": {"agree": 1, "disagree": 0}, "mean_difference": -0.2, "mean_absolute_difference_as_percent_of_the_mean_size": 160.0, "mean_absolute_difference_in_changes_between_members_as_percent_of_their_mean_size": 23.5}}}, {"quantity": "a typical top over the free gas, in eV", "methods_and_checks": ["Plane-wave PAW DFT in VASP 6.6.1, at Γ, in periodic amorphous cells with no surface, which a learned potential quenched or annealed and DFT relaxed. The learned potential PET-MAD searched the bonds, and r²SCAN+rVV10 repeated a few. The other methods are single points at its structures. A molecule H–Y splits across a bond M–X, to give M–Y and X–H. It reacts, with no second one to help it, and energies have no zero-point term. A top is a path's highest saddle, and its barrier counts from the lowest minimum found before it, inside the film. A lowest value is among the few bonds that DFT repeated, and a typical one is a mean over about three near the potential's median. Energies over the free gas include the strain of making room in a cell of fixed volume, which a surface would spare, and which can outweigh the bonds' own energies in a dense film or for a large molecule. At a metal, Y usually ends among several cations, of which M is only one and needn't be the nearest, so a film's different bonds can give much the same products. In a silicate X may have no second Si, so that the reaction there cuts no bridge between two Si. These reactions missed our thin check against measurements: the lowest energies of reaction were about 1.1 eV (530%) too low, the measured ones lay between our lowest and typical ones, and one of three orders was wrong. In small molecules all four functionals put such tops about 0.2 eV (15%) under CCSD(T)'s, so their agreement doesn't bound the error. A typical value is also unsure by about 0.2 eV (11 to 27%), from the choice of bonds. In films with a metal, a harder search moved values by up to 0.4 eV (about half their size), and a large molecule's typical ones by far more."], "members": [{"member": "Al–O", "note": "It's over 3 bonds. The potential found a path of this reaction's own at only 12 of 24 random bonds. M and X stay bonded at 2 of them.", "r²SCAN+rVV10": 2.26, "r²SCAN": 2.37, "rev-vdW-DF2": 2.31, "PBE0-D3(BJ)": 2.13}, {"member": "La–O", "note": "It's over 3 bonds. M and X stay bonded at 2 of them. A doubt at one of them: With the gas taken from the path's start, the film relaxes to a form 0.69 eV over its first, so energies over the bare film may be too high by as much, and the barrier off by as much.", "r²SCAN+rVV10": 1.88, "r²SCAN": 2.02, "rev-vdW-DF2": 1.93, "PBE0-D3(BJ)": 1.79}], "agreement": {"margin": 0.1, "all methods": {"on_each_member's_sign": {"agree": 2, "disagree": 0}, "on_each_pair's_order": {"agree": 1, "disagree": 0}}, "r²SCAN against r²SCAN+rVV10": {"on_each_member's_sign": {"agree": 2, "disagree": 0}, "on_each_pair's_order": {"agree": 1, "disagree": 0}, "mean_difference": 0.125, "mean_absolute_difference_as_percent_of_the_mean_size": 6.0, "mean_absolute_difference_in_changes_between_members_as_percent_of_their_mean_size": 7.9}, "rev-vdW-DF2 against r²SCAN+rVV10": {"on_each_member's_sign": {"agree": 2, "disagree": 0}, "on_each_pair's_order": {"agree": 1, "disagree": 0}, "mean_difference": 0.05, "mean_absolute_difference_as_percent_of_the_mean_size": 2.4, "mean_absolute_difference_in_changes_between_members_as_percent_of_their_mean_size": 0.0}, "PBE0-D3(BJ) against r²SCAN+rVV10": {"on_each_member's_sign": {"agree": 2, "disagree": 0}, "on_each_pair's_order": {"agree": 1, "disagree": 0}, "mean_difference": -0.11, "mean_absolute_difference_as_percent_of_the_mean_size": 5.3, "mean_absolute_difference_in_changes_between_members_as_percent_of_their_mean_size": 10.5}}}, {"quantity": "a typical energy of reaction, in eV", "methods_and_checks": ["Plane-wave PAW DFT in VASP 6.6.1, at Γ, in periodic amorphous cells with no surface, which a learned potential quenched or annealed and DFT relaxed. The learned potential PET-MAD searched the bonds, and r²SCAN+rVV10 repeated a few. The other methods are single points at its structures. A molecule H–Y splits across a bond M–X, to give M–Y and X–H. It reacts, with no second one to help it, and energies have no zero-point term. A top is a path's highest saddle, and its barrier counts from the lowest minimum found before it, inside the film. A lowest value is among the few bonds that DFT repeated, and a typical one is a mean over about three near the potential's median. Energies over the free gas include the strain of making room in a cell of fixed volume, which a surface would spare, and which can outweigh the bonds' own energies in a dense film or for a large molecule. At a metal, Y usually ends among several cations, of which M is only one and needn't be the nearest, so a film's different bonds can give much the same products. In a silicate X may have no second Si, so that the reaction there cuts no bridge between two Si. These reactions missed our thin check against measurements: the lowest energies of reaction were about 1.1 eV (530%) too low, the measured ones lay between our lowest and typical ones, and one of three orders was wrong. In small molecules all four functionals put such tops about 0.2 eV (15%) under CCSD(T)'s, so their agreement doesn't bound the error. A typical value is also unsure by about 0.2 eV (11 to 27%), from the choice of bonds. In films with a metal, a harder search moved values by up to 0.4 eV (about half their size), and a large molecule's typical ones by far more."], "members": [{"member": "Al–O", "note": "It's over 3 bonds. The potential found a path of this reaction's own at only 12 of 24 random bonds. M and X stay bonded at 2 of them.", "r²SCAN+rVV10": 1.61, "r²SCAN": 1.73, "rev-vdW-DF2": 1.68, "PBE0-D3(BJ)": 1.41}, {"member": "La–O", "note": "It's over 3 bonds. M and X stay bonded at 2 of them. A doubt at one of them: With the gas taken from the path's start, the film relaxes to a form 0.69 eV over its first, so energies over the bare film may be too high by as much, and the barrier off by as much.", "r²SCAN+rVV10": 1.48, "r²SCAN": 1.62, "rev-vdW-DF2": 1.53, "PBE0-D3(BJ)": 1.38}], "agreement": {"margin": 0.1, "all methods": {"on_each_member's_sign": {"agree": 2, "disagree": 0}, "on_each_pair's_order": {"agree": 0, "disagree": 0, "too_close_to_tell": 1}}, "r²SCAN against r²SCAN+rVV10": {"on_each_member's_sign": {"agree": 2, "disagree": 0}, "on_each_pair's_order": {"agree": 1, "disagree": 0}, "mean_difference": 0.13, "mean_absolute_difference_as_percent_of_the_mean_size": 8.4, "mean_absolute_difference_in_changes_between_members_as_percent_of_their_mean_size": 15.4}, "rev-vdW-DF2 against r²SCAN+rVV10": {"on_each_member's_sign": {"agree": 2, "disagree": 0}, "on_each_pair's_order": {"agree": 1, "disagree": 0}, "mean_difference": 0.06, "mean_absolute_difference_as_percent_of_the_mean_size": 3.9, "mean_absolute_difference_in_changes_between_members_as_percent_of_their_mean_size": 15.4}, "PBE0-D3(BJ) against r²SCAN+rVV10": {"on_each_member's_sign": {"agree": 2, "disagree": 0}, "on_each_pair's_order": {"agree": 0, "disagree": 0, "too_close_to_tell": 1}, "mean_difference": -0.15, "mean_absolute_difference_as_percent_of_the_mean_size": 9.7, "mean_absolute_difference_in_changes_between_members_as_percent_of_their_mean_size": 76.9}}}]}